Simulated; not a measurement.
{"formula": "SrMgNiH4", "space_group": "P2_13", "property": "Seebeck coefficient against doping and temperature", "of": {"carriers": "holes"}, "method": {"name": "Boltzmann equation at a constant relaxation time, on HSE06's bands with spin–orbit coupling, as our own script fitted them to its levels and r²SCAN's", "program": "The DFT code and BoltzTraP2 26.3.1", "known_error": "In our only tests with gaps over 1 eV in r²SCAN, on three oxides and TiCoSb, whose gaps reach 2.2 eV, it fell short of all 14 measured coefficients, typically by a third."}, "notes": ["BoltzTraP2 interpolated the bands from 148 k-points that symmetry leaves distinct, and misses further points near the edges by about 3 meV.", "Each mass is that of one parabolic band with as many holes and the same conductivity or Seebeck coefficient.", "While one sign of carrier conducts, the coefficient depends on how the relaxation time changes with energy, and not on its length. The second set of values has scattering in proportion to the density of states, which in doped crystals missed measurements by more, nearly always falling short, and sometimes had the wrong sign.", "Doping only moves the Fermi level in the static crystal's bands, which is crude at 10²¹ per cm³. Phonon drag and polarons are left out, and whether the crystal can be so doped or so heated isn't calculated.", "The remaining notes are on the crystal's structure and ground state.", "The gap in r²SCAN is typically 20 to 30% too narrow, by our tests."], "caution": "Some of these results are doubtful; see the notes after them.", "structure": {"cell": {"a": 6.873}, "sites": [["Sr", "4a", 0.337, 0.337, 0.337], ["Mg", "4a", 0.652, 0.652, 0.652], ["Ni", "4a", 0.0612, 0.0612, 0.0612], ["H", "4a", 0.9279, 0.9279, 0.9279], ["H", "12b", 0.0398, 0.5816, 0.2337]], "relaxed_in": "r²SCAN", "starting_structure": "a measured one, of the deuterated compound, from the Crystallography Open Database"}, "values": {"net_doping_per_cm3": [1e+18, 1e+19, 1e+20, 1e+21], "seebeck_coefficient_microvolt_per_K": {"300 K": [710, 512, 315, 132], "600 K": [777, 579, 381, 185], "900 K": [811, 613, 414, 217]}, "seebeck_coefficient_with_scattering_by_density_of_states_microvolt_per_K": {"300 K": [652, 454, 258, 85], "600 K": [739, 541, 343, 154], "900 K": [786, 587, 389, 195]}, "conductivity_over_relaxation_time_1e18_per_ohm_m_s": {"300 K": [0.017, 0.17, 1.7, 15], "600 K": [0.012, 0.12, 1.2, 11], "900 K": [0.0088, 0.088, 0.88, 8.1]}, "fermi_level_below_the_valence_band_top_eV": {"300 K": [-0.15, -0.09, -0.03, 0.04], "600 K": [-0.37, -0.25, -0.13, 0.0], "900 K": [-0.6, -0.42, -0.24, -0.05]}, "conductivity_mass_in_electron_masses": {"300 K": [1.6, 1.6, 1.7, 1.9], "600 K": [2.4, 2.4, 2.4, 2.7], "900 K": [3.2, 3.2, 3.2, 3.5]}, "seebeck_mass_in_electron_masses": {"300 K": [5.4, 5.4, 5.3, 5.1], "600 K": [4.5, 4.5, 4.5, 4.2], "900 K": [3.9, 3.9, 3.9, 3.7]}, "highest_power_factor_over_relaxation_time_1e10_W_per_m_K2_s": {"300 K": 27, "600 K": 36, "900 K": 38}, "doping_at_that_power_factor_per_cm3": {"300 K": 6e+20, "600 K": 1e+21, "900 K": 1e+21}, "seebeck_coefficient_at_that_power_factor_microvolt_per_K": {"300 K": 169, "600 K": 188, "900 K": 217}, "gap_of_these_bands_eV": 2.79}, "ground_state": {"method": "r²SCAN", "program": "dft", "energy_above_hull_meV_per_atom": 0, "magnetic_order": "none"}, "notes_on_the_results": {"notes": ["The bands are r²SCAN's, corrected by a fit to HSE06's own levels at 34 k-points. Near the edges the fit misses a point that is left out of it by about 3 meV, on average.", "The bands have a gap of 2.79 eV, against a gap of 2.11 eV in r²SCAN with spin–orbit coupling.", "Within 0.3 eV of their top, the valence bands have maxima at M (3 valleys, shared by 2 bands), at a point near k = (0.5, 0.5, 0.32) (6 valleys, shared by 2 bands, 0.22 eV lower) and at R (one valley, in one spin–orbit branch, 0.27 eV lower). Here k is in the reciprocal axes of the conventional cell. Valleys with a barrier of under 15 meV between them count as one. Where the coupling parts the spins, a valley that is named for a point may lie beside it.", "The highest power factor is sought among the dopings of 10¹⁷ to 10²¹ per cm³ that give the coefficient the carriers' own sign, and leave the Fermi level within 0.5 eV of the gap. At 900 K it is still rising at one of those limits."]}, "run_times": {"this_property": ["r²SCAN+SOC single point with band energies, 7 runs (28 atoms, 32 k-points): from 13 s (bands at 4 k-points) to 72 s (bands at 34 k-points) on 16 vCPUs, summing to 4.5 min.", "Gaussian-process model of a hybrid's correction to the bands, 3 runs: 2 to 3 s each on 4 vCPUs (Intel Xeon), summing to 7 s.", "HSE06+SOC single point with band energies, 5 runs (28 atoms, 3×3×3 k-mesh, bands at 6 k-points, light settings): 99 s to 1.9 min each on 32 vCPUs (AMD EPYC), summing to 8.9 min.", "BoltzTraP2, band interpolation and Boltzmann transport (28 atoms, 40 bands, 148 irreducible k-points): 9 s on 4 vCPUs (Intel Xeon).", "BoltzTraP2, band interpolation and search for valleys (28 atoms, 40 bands, 148 irreducible k-points): 3 s on 4 vCPUs (Intel Xeon).", "Together these used 6.0 vCPU-hours."]}}